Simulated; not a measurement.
{"formula": "MgIn6Cl8", "space_group": "R-3", "property": "refractive index and optical absorption", "method": {"name": "r²SCAN+rVV10 by independent particles, moved to HSE06's gap, without excitons, local fields, phonons or spin–orbit coupling", "program": "dft", "known_error": "In our tests on 54 crystals with direct gaps over 1.2 eV, it missed the refractive index measured below the gap by 3% on average, while Abbe numbers were about a quarter too high, and absorption near the edge was often only half the measured."}, "notes": ["The onsets share the error of HSE06's gap. In our tests on 31 oxides and halides of Zn, Cd, Ga, In, Ge, Sn or Sb, HSE06's gap was nearly always narrower than the measured one, by 0.55 eV on average.", "Coordinates of k are in the reciprocal axes of the conventional cell.", "The remaining notes are on the crystal's structure and ground state.", "The gap of a halide in r²SCAN+rVV10 is typically 25 to 35% too narrow, by our tests."], "caution": "The crystal's structure or ground state is in some doubt; see the notes after the results.", "structure": {"cell": {"a": 9.291, "c": 17.165}, "sites": [["Mg", "3a", 0, 0, 0], ["In", "18f", 0.0094, 0.4036, 0.912], ["Cl", "6c", 0, 0, 0.2772], ["Cl", "18f", 0.0367, 0.7994, 0.9183]], "relaxed_in": "r²SCAN+rVV10", "starting_structure": "a calculated one from the Alexandria database"}, "values": {"refractive_index_at_long_wavelengths": 2.22, "electronic_permittivity": 4.95, "refractive_index_at_589_nm": 2.4, "refractive_index_at_589_nm_by_polarisation": {"across c": 2.35, "along c": 2.49}, "birefringence_at_long_wavelengths": 0.069, "birefringence_at_589_nm": 0.136, "abbe_number": 8.1, "onset_of_direct_absorption_at_1_per_μm_eV": 3.12, "onset_above_band_gap_eV": 0.02, "onset_of_direct_absorption_at_10_per_μm_eV": 3.15, "direct_absorption_at_589_nm_per_μm": 0, "efficiency_of_an_ideal_solar_cell_0.5_μm_thick_by_direct_absorption_percent": 3.3}, "ground_state": {"method": "r²SCAN+rVV10", "program": "dft", "energy_above_hull_meV_per_atom": 28, "magnetic_order": "none"}, "notes_on_the_results": {"notes": ["Every transition is moved up by 0.39 eV, which makes the least direct gap 3.12 eV, as in HSE06. That is also its band gap, to within 0.02 eV.", "The transition across r²SCAN+rVV10's least direct gap, at a point near k = (0.44, 0.11, 0.17), is allowed: its Kane energy 2|p|²/m is 1.23 eV, as a mean over polarisations (0.29 across c and 3.1 along c).", "Up to 10 eV, the mean ε₂, smoothed by 0.1 eV, has peaks of 6.4 at 4.1 eV and 6.7 at 5.7 eV.", "Sunlight (AM1.5G) offers 1.3 mA/cm² above the band gap of 3.10 eV, of which a film 500 nm thick on a mirror, with no reflection at its front, absorbs 1.3. With only the radiative loss of a perfect absorber with that gap, a film's efficiency would be 3.3%.", "The remaining notes are on the crystal's structure and ground state.", "The crystal's relaxation moved far from the starting structure."]}, "run_times": {"this_property": ["HSE06 single point with band energies (15 atoms, 3×3×3 k-mesh, bands at 6 k-points): 41 s on 16 vCPUs (Intel Xeon).", "r²SCAN+rVV10 single point with independent-particle optics (15 atoms, 50 k-points, 148 bands, k·p interpolation between the k-points): 69 s on 4 vCPUs (Intel Xeon).", "r²SCAN+rVV10 single point with independent-particle optics (15 atoms, 50 k-points, 1 k-point for the optics, 33 empty bands): 34 s on 4 vCPUs (Intel Xeon).", "Together these used 18 vCPU-minutes."]}}